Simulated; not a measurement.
{"formula": "C17H16O3S", "space_group": "P-1", "property": "effective masses", "method": {"name": "r²SCAN+rVV10 without spin–orbit coupling or phonons, as the bare bands' conductivity masses, averaged over each edge's carriers at 300 K", "program": "The DFT code and BoltzTraP2 26.3.1"}, "notes": ["A carrier's mass is the harmonic mean over directions.", "The distance to the next band is the least at one k-point, among the states within 0.1 eV of the edge.", "Values are capped at 50 mₑ. A heavier mass is only rough, and the interpolation's noise can make it far too light.", "Coordinates of k are in the reciprocal axes of the conventional cell.", "The remaining notes are on the crystal's structure and ground state.", "In a crystal of molecules, the gap in r²SCAN+rVV10 was typically 35 to 45% narrower than by G₀W₀ in our tests."], "structure": {"cell": {"a": 7.194, "b": 9.966, "c": 10.977, "alpha": 115.43, "beta": 88.75, "gamma": 106.92}, "sites": [["C", "2i", 0.082, 0.2494, 0.2097], ["C", "2i", 0.0554, 0.6574, 0.77], ["C", "2i", 0.0911, 0.6109, 0.8685], ["C", "2i", 0.1377, 0.8188, 0.3863], ["C", "2i", 0.156, 0.6193, 0.6559], ["C", "2i", 0.19, 0.8309, 0.268], ["C", "2i", 0.2043, 0.9542, 0.5059], ["C", "2i", 0.228, 0.5342, 0.8571], ["C", "2i", 0.2489, 0.1621, 0.8678], ["C", "2i", 0.269, 0.1197, 0.7233], ["C", "2i", 0.2895, 0.5382, 0.6405], ["C", "2i", 0.3034, 0.9725, 0.2688], ["C", "2i", 0.3206, 0.0968, 0.5119], ["C", "2i", 0.327, 0.4986, 0.7423], ["C", "2i", 0.352, 0.9796, 0.1374], ["C", "2i", 0.3704, 0.1062, 0.3916], ["C", "2i", 0.3621, 0.2019, 0.6548], ["H", "2i", -0.0061, 0.8742, 0.8559], ["H", "2i", 0.0104, 0.6369, 0.956], ["H", "2i", 0.0532, 0.7084, 0.3845], ["H", "2i", 0.1362, 0.2574, 0.3053], ["H", "2i", 0.0974, 0.1576, 0.8855], ["H", "2i", 0.1307, 0.6532, 0.5777], ["H", "2i", 0.1462, 0.726, 0.1724], ["H", "2i", 0.2061, 0.2873, 0.1605], ["H", "2i", 0.228, 0.9858, 0.0861], ["H", "2i", 0.2607, 0.5049, 0.9368], ["H", "2i", 0.2827, 0.0786, 0.8962], ["H", "2i", 0.3458, 0.2792, 0.932], ["H", "2i", 0.3645, 0.5083, 0.5507], ["H", "2i", 0.3862, 0.8753, 0.0667], ["H", "2i", 0.4622, 0.2149, 0.3938], ["H", "2i", 0.4756, 0.0828, 0.1545], ["O", "2i", 0.1731, 0.969, 0.6344], ["O", "2i", 0.3786, 0.5806, 0.3761], ["O", "2i", 0.4116, 0.5543, 0.1407], ["S", "2i", 0.4992, 0.3982, 0.7244]], "relaxed_in": "r²SCAN+rVV10", "starting_structure": "a measured one from the Crystallography Open Database"}, "values": {"electron_mass_mₑ": 6.9, "electron_masses_by_direction_mₑ": {"at 20° from a": 3.0, "at 20° from the normal to the ac plane": 14, "at 9° from c": 32}, "electron_density_of_states_mass_mₑ": 8.6, "effective_density_of_conduction_states_at_300_K_per_cm3": 6.3e+20, "conduction_bottom_at": "zone-boundary point k = (0, 0.5, −0.5)", "distance_to_the_next_conduction_band_eV": 0.0, "hole_mass_mₑ": 4.5, "hole_masses_by_direction_mₑ": {"along a": 1.6, "along c": 32, "normal to the ac plane": "over 50"}, "hole_density_of_states_mass_mₑ": 6.1, "effective_density_of_valence_states_at_300_K_per_cm3": 3.8e+20, "valence_top_at": "zone-boundary point k = (0, 0.5, 0)", "distance_to_the_next_valence_band_eV": 0.39}, "ground_state": {"method": "r²SCAN+rVV10", "program": "dft", "energy_above_hull_meV_per_atom": 186, "magnetic_order": "none"}, "notes_on_the_results": {"notes": ["The conduction band comes within 0.02 eV of its bottom at a point near k = (0.02, −0.3, 0.08) too.", "The valence band comes within 0.02 eV of its top at a point near k = (0.02, −0.3, 0.08) too.", "Holes, whose edge lies at the zone-boundary point k = (0, 0.5, 0): 1.57 mₑ along a, 31.8 along c and 790 normal to the ac plane, with a harmonic mean of 4.48. Their band comes within 0.02 eV of that edge at a point near k = (0.02, −0.3, 0.08), where the gap counts as direct. Their density-of-states mass, with all bands and valleys, is 6.09 mₑ. At the edge's own wavevector, the next band lies 0.58 eV lower. Among the states within 0.1 eV of the edge, that vertical distance falls to about 0.39 eV.", "The remaining notes are on the crystal's structure and ground state.", "Its volume ends 6% smaller than in the measured structure from which it began. The calculation leaves out thermal and zero-point expansion."], "on_the_method": {"known_error": "We have no test on crystals of molecules or on bands as narrow as its electrons' and holes', whose masses depend strongly on the functional, and whose real carriers often hop as small polarons."}}, "run_times": {"this_property": ["r²SCAN+rVV10 single point with band energies, 6 runs (74 atoms, 24 k-points): from 9 s (bands at 1 k-point) to 2.2 min (bands at 320 k-points) on 16 vCPUs, summing to 7.0 min.", "BoltzTraP2, band interpolation and Boltzmann transport (74 atoms, 5 bands, 414 irreducible k-points): 4 s on 4 vCPUs (AMD EPYC).", "Together these used 1.9 vCPU-hours."]}}